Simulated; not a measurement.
{"formula": "InP", "space_group": "F-43m", "property": "band gap under pressure", "method": {"name": "r²SCAN+rVV10, from cells of slightly less and more volume with the shape and atoms relaxed, at 0 K", "program": "dft", "known_error": "In our tests of r²SCAN on nine mostly stiff crystals without moments, the gap's dE/d ln V was on average 1.0 eV from the measured one and its dE/dP 7 meV per GPa, though a soft crystal's error per GPa can be many times that."}, "caution": "The crystal's structure or ground state is in some doubt; see the notes after the results.", "values": {"gap_slope_with_pressure_meV_per_GPa": 81.2, "gap_slope_with_log_volume_eV": -5.75, "least_direct_gap_slope_with_log_volume_eV": -5.75, "hydrostatic_bulk_modulus_GPa": 70.8}, "measured": ["The measured bulk modulus is 71.1 GPa (quoted by Toher et al., arXiv:1611.05714, 2016).", "Crystals usually soften as they warm, so a modulus that is measured at room temperature tends to lie below the true one at 0 K.", "Measured: bulk modulus 71 GPa (cubic).", "Measured: bulk modulus 72.5 GPa.", "Measured: bulk modulus 72.9 GPa.", "Measured: pressure slope of the gap 85 meV/GPa (direct gap).", "Measured: pressure slope of the gap 85 meV/GPa (direct).", "Measured: pressure slope of the gap 84 meV/GPa (direct, conduction minimum at Gamma)."], "structure": {"cell": {"a": 5.886}, "sites": [["In", "4a", 0, 0, 0], ["P", "4c", 0.25, 0.25, 0.25]], "relaxed_in": "r²SCAN+rVV10", "starting_structure": "a measured one from the Crystallography Open Database"}, "ground_state": {"method": "r²SCAN+rVV10", "program": "dft", "energy_above_hull_meV_per_atom": 0, "band_gap_eV": 1.06, "magnetic_order": "none"}, "notes_on_the_results": {"notes": ["With 2% less and more volume (steps of 0.02 in ln V), and the shape and atoms relaxed, the pressure changes by +1.48 and −1.35 GPa, which is a bulk modulus of 70.8 GPa.", "The r²SCAN+rVV10 gap changes by +116 meV when squeezed and by −114 meV when stretched, so dE/d ln V is −5.75 eV and dE/dP is 81.2 meV per GPa.", "The gap stays direct, so the least direct gap has nearly the same slope.", "The remaining notes are on the crystal's structure and ground state.", "At its size, the gap in r²SCAN+rVV10 is typically 20 to 40% too narrow, by our tests, and can be under half the real one."]}, "run_times": {"this_property": ["r²SCAN+rVV10 relaxation in a fixed cell, 3 runs (2 atoms, 9×9×9 k-mesh, 1 step): 2 to 3 s each on 4 vCPUs, summing to 8 s.", "r²SCAN+rVV10 single point with band energies, 3 runs (2 atoms, bands at 32 k-points): from 2 s (6×6×6 k-mesh) to 3 s (432 k-points) on 4 vCPUs (AMD EPYC), summing to 7 s.", "Together these used 60 vCPU-seconds."]}}